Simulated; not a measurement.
{"material": "amorphous SiO₂/largely crystalline HfO₂ with an oxide layer of 75% Al and 25% B", "family": "dipole layers between amorphous silica and largely crystalline hafnia", "design": {"dopant": "Al", "codopant": "B", "share": 25}, "added_cations_1e14_per_cm2": {"Al": 5.44, "B": 1.81}, "method": "Learned potentials made this structure. NEP89 quenched the two films, and PET-MAD relaxed them, and then, with every mass set to 25 u, melted the middle of the stack at 5000 K, held it at 3200 K for 4.5 ps, cooled it to 1400 K in 9 ps and then to 100 K, and relaxed it. r²SCAN at 500 eV (PAW, Γ point, dipole correction) then relaxed it for up to 12 steps, towards 0.12 eV/Å. Atoms tagged 0 stayed where the potentials put them, and those tagged 2 moved as one body. The undoped stacks' and crystalline oxides' values were calculated beforehand in the DFT code, with the same PAW files. A threshold shift is the vacuum step of a blank, which is the same stack with a layer of HfO₂, less this stack's.", "check_against_measurements": "This method missed its check: for six elements, differences between mean shifts were 0.32 V off, where 0.25 was allowed and predicting no change gives 0.44. That supports a large change's direction, and not its size. The other quantities are unchecked. Measured with Al alone, in other stacks: +40 mV for each 10¹⁴/cm² (Suarez-Segovia et al., IEEE Electron Device Letters), and +0.12 V for 0.56 nm of its oxide (Zheng et al., IEEE Transactions on Electron Devices, 2022). No measured shift was compared for B.", "limits": "There is no silicon channel, gate metal or fixed charge, and the layer was put at the interface by hand. The potentials have no explicit long-range electrostatics. PET-MAD's energies favour large dipoles more than r²SCAN's do, so it probably exaggerates differences between layers. The slab's free faces can set its gap. The melt's height is fixed by an assumed volume for each oxide, which the added thickness mostly repeats.", "note": "This is one small glass. Its step scatters from glass to glass by 0.6 to 1.2 V, depending on the layer, so only the mean of many is a prediction. A state's shares are as the DFT code divides it among the atoms, and another division would give other shares.", "zero_of_the_shifts": "The blank only adds HfO₂ to HfO₂, which should shift nothing, yet its vacuum step lies 0.26 ± 0.05 V from that of the stack with no layer, for an unknown cause. So the zero of these shifts is unsure by about that much, and those from the blank were mostly more negative than the measured ones.", "threshold_shift_of_all_cells_V": {"mean": 0.13, "standard_error": 0.077, "cells": 128, "mean_from_the_stack_with_no_layer": 0.394}, "r2SCAN": {"vacuum_step_hafnia_less_silica_eV": -0.751, "slab_gap_eV": 4.28, "highest_filled_state_shares": {"O": 0.95, "Si": 0.0, "Hf": 0.05, "Al": 0.0, "B": 0.0}, "lowest_empty_state_shares": {"O": 0.38, "Si": 0.0, "Hf": 0.61, "Al": 0.0, "B": 0.0}, "threshold_shift_V": -0.645, "largest_force_left_eV_per_angstrom": 0.039, "dopants": {"Al": {"effective_coordination_number": 4.22, "oxygen_bond_angstrom": 1.792, "share_of_its_oxygens_on_Si": 0.1, "share_of_its_oxygens_on_Hf": 0.8}, "B": {"effective_coordination_number": 2.95, "oxygen_bond_angstrom": 1.372, "share_of_its_oxygens_on_Si": 0.33, "share_of_its_oxygens_on_Hf": 0.67}}, "Si_O_Si_bridges": 44, "oxygens_on_one_Si": 9, "O_O_bonds": 0}, "structure_from_the_learned_potentials": {"cell_angstrom": [10.5, 10.5, 29.0], "elements": "O O Si O Si O O O O O Si Si O O O O O O O Si O O Si O O O O O Si O O O O Si O Si O Si O O Si O O O Si O O O Si O Si Si Si Si Si O O O O O O O O O Si Si Si Si O Si O Si O O O Hf O O O O O O O Hf Hf O O O O O Hf Hf O O O O O O Hf Hf O O Hf O Hf O O Hf Hf O Hf Hf O O Hf O Hf O O Hf O O O O O O Hf O Hf O O Hf O O O Hf O Hf Hf O O Hf Hf O Al O Al Al Al O B Al O O O B O Al O O O O O O", "tags": "11101100100001111100010011001010101110101001101101000000001100000111111121221212111222211121221111211111122112211222122221212222112211121122211211111111111111111111", "positions_angstrom": [[2.044, 3.285, 11.986], [10.23, 4.668, 9.735], [2.058, 0.565, 9.696], [2.556, 7.418, 8.918], [1.082, 1.978, 11.96], [9.265, 0.989, 18.568], [2.048, 0.667, 8.091], [3.734, 3.728, 6.158], [1.634, 9.544, 10.058], [0.396, 8.59, 7.874], [4.088, 7.032, 8.568], [5.14, 9.681, 7.039], [4.251, 5.845, 7.48], [1.57, 0.732, 12.826], [5.104, 10.417, 12.162], [7.518, 0.965, 13.354], [0.163, 7.324, 10.118], [0.827, 5.581, 11.934], [7.866, 5.01, 7.769], [4.957, 4.532, 6.842], [5.914, 10.472, 8.24], [8.186, 0.026, 9.547], [1.022, 4.642, 8.731], [4.654, 8.32, 7.778], [6.14, 1.541, 10.341], [6.349, 8.881, 10.382], [7.579, 8.41, 8.069], [7.849, 2.363, 8.508], [8.497, 2.365, 12.898], [9.134, 9.117, 5.997], [10.25, 2.492, 12.869], [1.551, 3.405, 7.82], [7.133, 4.25, 10.133], [1.189, 8.236, 9.222], [7.25, 9.112, 12.882], [10.194, 5.93, 10.808], [4.876, 7.857, 12.263], [7.139, 3.821, 8.588], [3.503, 5.558, 11.992], [9.204, 5.132, 5.626], [2.184, 4.808, 11.451], [6.347, 9.361, 5.963], [3.873, 10.435, 6.366], [2.243, 4.856, 9.808], [5.932, 9.033, 11.932], [7.524, 7.031, 5.882], [8.711, 5.946, 11.435], [0.953, 1.541, 10.404], [2.306, 0.413, 6.508], [3.523, 0.984, 10.29], [7.704, 5.474, 6.22], [7.001, 9.549, 9.064], [0.225, 5.644, 6.013], [2.143, 3.384, 6.278], [7.676, 8.526, 6.444], [5.615, 3.677, 8.059], [6.231, 4.824, 5.814], [2.024, 1.841, 5.774], [4.83, 6.59, 9.924], [8.575, 1.923, 11.253], [0.423, 7.21, 5.557], [0.58, 5.734, 7.607], [1.295, 9.807, 5.842], [1.266, 4.502, 5.449], [0.193, 8.676, 6.282], [4.804, 6.403, 11.537], [7.452, 4.908, 11.557], [7.732, 1.532, 9.946], [7.707, 3.781, 12.671], [7.747, 1.526, 18.465], [4.727, 2.301, 12.438], [4.823, 1.264, 11.215], [9.188, 6.862, 21.717], [8.653, 2.737, 14.623], [7.439, 9.615, 23.49], [5.692, 8.326, 23.11], [3.558, 5.421, 19.664], [2.193, 4.342, 21.527], [4.392, 5.106, 16.833], [3.943, 1.932, 23.549], [6.149, 5.697, 12.042], [10.091, 2.813, 16.833], [2.117, 3.872, 14.864], [9.195, 3.084, 23.115], [0.44, 0.498, 22.016], [5.697, 4.334, 21.53], [0.444, 1.932, 23.544], [1.967, 9.245, 15.272], [0.64, 10.458, 19.749], [3.575, 0.612, 14.687], [9.19, 8.327, 23.109], [8.356, 3.832, 16.321], [3.936, 9.616, 23.485], [7.44, 7.175, 23.537], [2.419, 10.373, 17.589], [5.357, 9.816, 17.76], [2.477, 2.723, 17.872], [9.161, 5.404, 17.693], [7.44, 5.743, 22.01], [5.323, 1.34, 14.112], [7.165, 0.645, 19.724], [1.723, 5.365, 17.496], [3.603, 6.775, 18.126], [0.403, 5.451, 19.9], [2.538, 9.511, 19.483], [3.938, 7.177, 23.536], [3.941, 4.372, 23.482], [0.684, 1.351, 17.778], [9.281, 4.291, 19.485], [0.436, 9.618, 23.481], [3.939, 5.746, 22.01], [7.771, 7.06, 18.477], [7.73, 5.651, 19.884], [7.445, 1.93, 23.551], [3.941, 0.498, 22.022], [0.442, 4.373, 23.478], [0.307, 3.085, 14.878], [5.694, 9.585, 21.532], [2.191, 6.865, 21.712], [5.695, 3.081, 23.117], [2.194, 1.613, 21.728], [1.096, 1.37, 15.595], [5.69, 6.859, 21.72], [7.184, 8.654, 19.503], [2.188, 9.588, 21.527], [9.193, 4.338, 21.527], [2.194, 3.084, 23.113], [5.694, 1.609, 21.735], [3.946, 9.679, 16.219], [7.824, 3.158, 18.409], [9.191, 1.613, 21.731], [7.442, 0.496, 22.024], [9.577, 7.871, 18.85], [0.34, 2.904, 19.344], [6.738, 4.968, 16.241], [2.19, 8.329, 23.106], [3.831, 7.787, 16.385], [3.395, 3.486, 16.244], [0.44, 5.748, 22.005], [7.445, 4.371, 23.485], [9.185, 9.588, 21.53], [9.181, 9.623, 19.454], [1.939, 4.259, 19.294], [0.441, 7.177, 23.532], [1.878, 0.276, 14.457], [4.183, 8.21, 19.461], [1.239, 8.771, 16.822], [6.72, 9.978, 16.67], [0.156, 5.885, 16.733], [5.847, 6.551, 17.803], [5.715, 5.52, 16.915], [9.341, 8.92, 15.955], [5.78, 10.086, 15.199], [0.014, 7.553, 16.162], [5.022, 2.682, 15.474], [7.906, 10.085, 13.602], [9.953, 4.885, 15.411], [5.526, 9.538, 19.604], [10.365, 9.911, 17.052], [7.836, 8.622, 16.801], [4.073, 0.209, 19.949], [1.886, 7.952, 18.279], [8.86, 9.784, 14.502], [7.25, 1.117, 16.991]]}, "structure_after_r2SCAN": {"cell_angstrom": [10.5, 10.5, 29.0], "elements": "O O Si O Si O O O O O Si Si O O O O O O O Si O O Si O O O O O Si O O O O Si O Si O Si O O Si O O O Si O O O Si O Si Si Si Si Si O O O O O O O O O Si Si Si Si O Si O Si O O O Hf O O O O O O O Hf Hf O O O O O Hf Hf O O O O O O Hf Hf O O Hf O Hf O O Hf Hf O Hf Hf O O Hf O Hf O O Hf O O O O O O Hf O Hf O O Hf O O O Hf O Hf Hf O O Hf Hf O Al O Al Al Al O B Al O O O B O Al O O O O O O", "tags": "11101100100001111100010011001010101110101001101101000000001100000111111121221212111222211121221111211111122112211222122221212222112211121122211211111111111111111111", "positions_angstrom": [[2.122, 3.336, 11.934], [10.235, 4.657, 9.738], [2.072, 0.572, 9.689], [2.556, 7.418, 8.918], [1.12, 2.06, 11.87], [9.414, 1.266, 18.366], [2.048, 0.667, 8.091], [3.734, 3.728, 6.158], [1.628, 9.556, 10.054], [0.396, 8.59, 7.874], [4.088, 7.032, 8.568], [5.14, 9.681, 7.039], [4.251, 5.845, 7.48], [1.606, 0.808, 12.716], [5.119, 10.498, 12.146], [7.587, 1.104, 13.298], [0.165, 7.323, 10.111], [0.825, 5.585, 11.926], [7.866, 5.01, 7.769], [4.957, 4.532, 6.842], [5.914, 10.472, 8.24], [8.201, 0.019, 9.538], [1.022, 4.642, 8.731], [4.654, 8.32, 7.778], [6.175, 1.536, 10.305], [6.355, 8.904, 10.388], [7.579, 8.41, 8.069], [7.849, 2.363, 8.508], [8.573, 2.465, 12.843], [9.134, 9.117, 5.997], [10.311, 2.631, 12.752], [1.551, 3.405, 7.82], [7.106, 4.299, 10.112], [1.189, 8.236, 9.222], [7.29, 9.244, 12.849], [10.194, 5.932, 10.799], [4.913, 7.933, 12.284], [7.139, 3.821, 8.588], [3.493, 5.67, 11.984], [9.204, 5.132, 5.626], [2.21, 4.872, 11.434], [6.347, 9.361, 5.963], [3.873, 10.435, 6.366], [2.247, 4.9, 9.79], [5.954, 9.121, 11.938], [7.524, 7.031, 5.882], [8.71, 5.966, 11.417], [0.98, 1.61, 10.323], [2.306, 0.413, 6.508], [3.543, 0.989, 10.256], [7.704, 5.474, 6.22], [7.001, 9.549, 9.064], [0.225, 5.644, 6.013], [2.143, 3.384, 6.278], [7.676, 8.526, 6.444], [5.615, 3.677, 8.059], [6.231, 4.824, 5.814], [2.024, 1.841, 5.774], [4.842, 6.637, 9.929], [8.632, 1.986, 11.197], [0.423, 7.21, 5.557], [0.58, 5.734, 7.607], [1.295, 9.807, 5.842], [1.266, 4.502, 5.449], [0.193, 8.676, 6.282], [4.815, 6.488, 11.546], [7.432, 4.955, 11.53], [7.766, 1.53, 9.934], [7.672, 3.81, 12.622], [7.899, 1.812, 18.326], [4.77, 2.427, 12.315], [4.843, 1.31, 11.167], [9.336, 7.129, 21.574], [8.78, 2.909, 14.54], [7.586, 9.882, 23.348], [5.839, 8.593, 22.968], [3.712, 5.672, 19.51], [2.34, 4.61, 21.385], [4.56, 5.396, 16.706], [4.09, 2.199, 23.407], [6.146, 5.751, 12.039], [10.274, 3.122, 16.681], [2.218, 4.19, 14.726], [9.342, 3.351, 22.972], [0.588, 0.766, 21.874], [5.844, 4.601, 21.388], [0.592, 2.2, 23.401], [2.124, 9.474, 15.171], [0.775, 10.738, 19.611], [3.69, 0.855, 14.561], [9.337, 8.594, 22.967], [8.492, 4.09, 16.19], [4.083, 9.884, 23.342], [7.587, 7.442, 23.395], [2.562, 10.643, 17.464], [5.488, 10.086, 17.652], [2.627, 2.987, 17.736], [9.324, 5.677, 17.55], [7.588, 6.01, 21.868], [5.426, 1.614, 14.034], [7.362, 0.93, 19.601], [1.87, 5.587, 17.321], [3.776, 7.046, 17.997], [0.565, 5.725, 19.75], [2.673, 9.776, 19.347], [4.085, 7.444, 23.394], [4.088, 4.639, 23.34], [0.839, 1.636, 17.625], [9.447, 4.575, 19.351], [0.584, 9.885, 23.339], [4.086, 6.013, 21.868], [7.94, 7.335, 18.358], [7.888, 5.925, 19.744], [7.592, 2.197, 23.409], [4.089, 0.766, 21.88], [0.59, 4.64, 23.336], [0.435, 3.352, 14.719], [5.842, 9.852, 21.39], [2.339, 7.132, 21.57], [5.842, 3.348, 22.975], [2.341, 1.88, 21.586], [1.249, 1.649, 15.441], [5.838, 7.126, 21.578], [7.32, 8.924, 19.373], [2.336, 9.856, 21.384], [9.34, 4.605, 21.385], [2.341, 3.351, 22.97], [5.841, 1.876, 21.593], [4.078, 9.937, 16.102], [7.996, 3.439, 18.267], [9.339, 1.88, 21.588], [7.59, 0.763, 21.881], [9.728, 8.17, 18.728], [0.481, 3.176, 19.199], [6.895, 5.247, 16.089], [2.337, 8.596, 22.964], [4.02, 8.048, 16.259], [3.484, 3.832, 16.125], [0.587, 6.015, 21.863], [7.593, 4.638, 23.343], [9.332, 9.855, 21.388], [9.312, 9.922, 19.311], [2.094, 4.514, 19.169], [0.588, 7.444, 23.39], [2.0, 0.49, 14.354], [4.323, 8.464, 19.352], [1.377, 9.012, 16.703], [6.847, 10.263, 16.572], [0.301, 6.12, 16.561], [6.028, 6.84, 17.658], [5.88, 5.81, 16.772], [9.485, 9.169, 15.835], [5.912, 10.365, 15.101], [0.15, 7.799, 16.032], [5.088, 2.98, 15.358], [7.975, 10.23, 13.526], [10.059, 5.145, 15.234], [5.65, 9.774, 19.48], [10.526, 10.172, 16.893], [7.984, 8.928, 16.695], [4.211, 0.466, 19.808], [2.048, 8.204, 18.141], [8.997, 9.954, 14.35], [7.35, 1.413, 16.87]]}, "run_times": ["melt and quench of 2 cells with the learned potential PET-MAD, 64 runs (164 atoms): 2,180 to 7,327 s each on 4 vCPUs (AMD EPYC, Intel Xeon).", "r²SCAN relaxation, 128 runs (164 atoms): 112 to 1,046 s each on 16 vCPUs (AMD EPYC, Intel Xeon).", "HSE06 single point, 4 runs (164 atoms): 366 to 703 s each on 16 vCPUs (AMD EPYC)."]}